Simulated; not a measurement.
{"property": "hyperfine couplings of a paramagnetic defect, as ESR and ENDOR would see them", "host": "wurtzite AlN", "formula": "AlN", "defect": "S on a site of N next to S on a site of N", "symbol": "S_N–S_N", "charge": -1, "spin_S": "1/2", "method": "Every coupling is calculated by DFT, and not measured, in the plane-wave PAW program VASP 6.6.1 (a patched build), with the tensors as in Szász, Hornos, Marsman and Gali (Phys. Rev. B 88, 075202). Each is under its method's name: the screened hybrid HSE06; DD-PBE0, an unscreened hybrid with a share of 1/ε∞ = 0.236 of exact exchange (with ε∞ from r²SCAN in our DFT code); the meta-GGA r²SCAN; or the GGA PBEsol. With less exact exchange a trapped carrier tends to spread further. The cell has 160 sites, on r²SCAN's lattice from our DFT code, with the Γ point alone, a cutoff of 400 eV and the PAW files Al_GW, N and S_GW. The starting structure and the spin came from an earlier search over sites, shapes and spins, in r²SCAN and HSE06 in our DFT code. HSE06 relaxed it at that spin, aiming at forces under 0.05 eV/Å. Each method was then made self-consistent at that one structure and spin, from HSE06's orbitals. To show the one k-point's error, which is probably smaller in the hybrids, PBEsol was also run on a 2×2×2 Monkhorst–Pack mesh. The contact term includes VASP's perturbative term for the core's polarisation at N, which VASP finds with a GGA's potential in every method. It leaves out the frozen core's polarisation at Al and S. The calculation is scalar-relativistic, with no spin–orbit coupling, and so has no g shift and no orbital term. It has no vibrations either. Nuclear spins, moments and abundances are from EasySpin's table, after Stone (IAEA INDC(NDS)-0658 and 0650).", "lab_check": "For nuclei other than transition-metal guests' own, the method passed its check against 73 measured couplings of 45 centres: HSE06's median error in a coupling's size was 7%, with 65 within 30%. DD-PBE0's was 7%, r²SCAN's 10% and PBEsol's 19%. HSE06's median error in 16 measured quadrupole couplings' sizes was 8%, and 58 of 71 centres had the point group of their source's model. Signs weren't checked, and many of the measured values were read from abstracts or from others' tables. Another 8 measured centres have no finished calculation.", "known_error": "In tests in HSE06 on a few centres, the largest coupling of the atom with the most spin changed by up to 7% in a cell twice as large (5 centres, in SiC, AlN, Si₃N₄ and HfO₂), by up to 3% with a higher cutoff and finer grids (9 centres), and by under 1% when relaxed further (10). In the first two of those tests, weaker couplings changed by up to 11% and 6%. All of those were at the Γ point. For five more centres in smaller cells of InGaZnO₄, In₂O₃ and ZnO, three of them at a mean-value point, the higher cutoff and finer grids changed none by over 4%. In narrower gaps the spin reaches further, and the errors are larger: for Se⁺ in Si, in PBEsol, 512 sites on a mesh changed the nearest Si's coupling by about 20%, and a weaker one by over a factor of two. Each PAW file was tested on a few small radicals or free ions, against all-electron X2C in PySCF in the same functional, with the coupling's operator by our own code. Each isotope below has VASP's error in a for the worst test with s-like spin, and for the worst with pure p or d spin, whose a comes from polarisation alone, where there was such a test. Those errors are percentages of the all-electron HSE06 value, and a positive one lies on the side away from zero. With p or d spin, much of r²SCAN's and PBEsol's difference from HSE06 in a is this error in the core's treatment, so b and the atoms' spins compare the functionals more fairly. The field gradients weren't tested in that way. Quadrupole couplings of B, Zn, Ga, Ge and In may be somewhat off. Searching 61 defects again, with three times the random moves, found a lower state at 7 of their 183 stable charges (4%).", "definitions": "Couplings are for H = S·A·I, with the state's whole spin S, and include the sign of the isotope's magnetic moment. The isotropic part a is the contact term. The axial part b is half of the dipolar principal value of largest size, so an axial tensor has a + 2b along its axis and a − b across it. At g = 2, 28.0 MHz splits a line by 1 mT. Vzz is the electric field gradient's principal value of largest size, and η is |Vxx − Vyy|/|Vzz|. In the methods other than HSE06, b and Vzz are from the principal values whose axes lie nearest to HSE06's. An atom's spin is the net spin, in electrons, of all the space that is nearer to it than to any other atom, so a vacancy's is shared among its neighbours. The parts by angular momentum are those within its PAW sphere, which misses much of a diffuse orbital and can take in some of a neighbour's. Places are in Å from the defect's middle. They and the axes are in the Cartesian frame of the primitive cell below. A small v is a vacancy.", "notes": ["The quadrupole coupling of Al may be somewhat too small, through its PAW file."], "structure_in_HSE06": {"in_words": "One S lies on a 4-fold site of N, with 4 Al at 2.21 to 2.37 Å. One S lies on a 4-fold site of N, with 4 Al at 2.21 to 2.25 Å. Those two atoms are 3.04 Å apart. Of the host's other atoms, these have drawn together: Al–Al from 3.11 to 2.47 Å and Al–Al from 3.11 to 2.46 Å.", "atoms_as_element_x_y_z_spin": ["S -0.67 -0.38 -1.31 0.00", "S 0.67 0.38 1.31 0.00", "Al 0.81 2.50 1.90 0.00", "Al 2.58 -0.55 1.89 0.00", "Al -0.73 -2.49 -0.63 0.01", "Al -2.53 0.61 -0.62 0.01", "Al -0.74 -0.43 -3.53 0.00", "Al 1.34 0.76 -0.78 0.00", "Al -1.20 -0.69 1.98 0.30"]}, "spin_on_all_atoms_by_element": {"HSE06": {"Al": 0.65, "N": 0.35, "S": 0.0}, "DD-PBE0": {"Al": 0.65, "N": 0.35, "S": 0.0}, "r²SCAN": {"Al": 0.64, "N": 0.36, "S": 0.0}, "PBEsol": {"Al": 0.63, "N": 0.36, "S": 0.0}, "PBEsol on the mesh": {"Al": 0.64, "N": 0.36, "S": 0.0}}, "isotopes": {"³³S": {"I": "3/2", "γ/2π_MHz/T": 3.272, "Q_barn": -0.0678, "natural_abundance_percent": 0.76, "tests_on_radicals": {"with s-like spin": {"all_electron_a_in_HSE06_MHz": 230, "VASP's_error_percent": {"HSE06": 1, "r²SCAN": -3, "PBEsol": 3}}, "with pure p spin": {"all_electron_a_in_HSE06_MHz": 34.3, "VASP's_error_percent": {"HSE06": -1, "r²SCAN": -18, "PBEsol": 18}}, "VASP's_error_in_b_in_HSE06_percent": 0}}, "²⁷Al": {"I": "5/2", "γ/2π_MHz/T": 11.103, "Q_barn": 0.1466, "natural_abundance_percent": 100.0, "tests_on_radicals": {"with s-like spin": {"all_electron_a_in_HSE06_MHz": 640, "VASP's_error_percent": {"HSE06": -1, "r²SCAN": -5, "PBEsol": 0}}, "with pure p spin": {"all_electron_a_in_HSE06_MHz": -118, "VASP's_error_percent": {"HSE06": 4, "r²SCAN": 11, "PBEsol": -4}}, "VASP's_error_in_b_in_HSE06_percent": 0}}, "¹⁴N": {"I": "1", "γ/2π_MHz/T": 3.078, "Q_barn": 0.02044, "natural_abundance_percent": 99.632, "tests_on_radicals": {"with s-like spin": {"all_electron_a_in_HSE06_MHz": 127, "VASP's_error_percent": {"HSE06": 2, "r²SCAN": 13, "PBEsol": 5}}, "with pure p spin": {"all_electron_a_in_HSE06_MHz": 26.2, "VASP's_error_percent": {"HSE06": 6, "r²SCAN": 67, "PBEsol": 22}}, "VASP's_error_in_b_in_HSE06_percent": 3}}}, "about_the_shells": "No symmetry was imposed on the runs. The approximate point group has those of the crystal's operations that keep the nearby atoms within 0.07 Å (0.2 Å in a flexible network, if its bonds match), and the main spins and their couplings within 15%, in HSE06 or on a mesh if one was run. Spins and tensors are averaged over it, since the supercell and its k-point often have less symmetry than the defect. Where they split like nuclei by more than that, the group found is too low. A shell is the nuclei of one element that lie about as far from the defect's middle and whose principal values match within about 5% of the largest, by symmetry or by chance. Its values are their mean, and its place, neighbours and axis are those of one of them. Only the defect's own atoms, those with the most spin and the most strongly coupled are given, and none that lies nearly as close to the defect's image in the next cell. The values are for one frozen structure, whose spin can be gathered on fewer atoms than ESR finds. A real centre that hops or tunnels between like distortions shows their average, and one on another of the host's sites may differ.", "approximate_point_group": "Cs", "shells": [{"nucleus": "³³S", "count": 1, "role": "the defect's own", "place_Å": "-0.67 -0.38 -1.31", "from_the_nearest_atom_with_the_most_spin_Å": 3.35, "neighbours": "4 Al at 2.21 to 2.37 Å", "spin_on_each_atom": {"HSE06": 0.0, "DD-PBE0": 0.0, "r²SCAN": 0.0, "PBEsol": 0.001, "PBEsol on the mesh": 0.0}, "isotropic_a_MHz": {"PBEsol": 2.92, "PBEsol on the mesh": 0.12}, "axial_b_MHz": {"HSE06": 0.07, "DD-PBE0": 0.07, "r²SCAN": 0.05, "PBEsol": 0.07, "PBEsol on the mesh": 0.05}, "principal_values_in_HSE06_MHz": [0.67, 0.5, 0.44], "axis_of_b_in_HSE06": "-0.39 -0.22 0.90", "quadrupole_coupling_eQVzz/h_MHz": {"HSE06": 3.07, "DD-PBE0": 3.08, "r²SCAN": 2.94, "PBEsol": 2.85, "PBEsol on the mesh": 2.92}, "η_in_HSE06": 0.05}, {"nucleus": "³³S", "count": 1, "role": "the defect's own", "place_Å": "0.67 0.38 1.31", "from_the_nearest_atom_with_the_most_spin_Å": 2.25, "neighbours": "4 Al at 2.21 to 2.25 Å", "spin_on_each_atom": {"HSE06": 0.0, "DD-PBE0": 0.0, "r²SCAN": 0.001, "PBEsol": 0.003, "PBEsol on the mesh": 0.001}, "isotropic_a_MHz": {"HSE06": 0.34, "DD-PBE0": 0.33, "r²SCAN": 0.19, "PBEsol": -0.01, "PBEsol on the mesh": 0.83}, "axial_b_MHz": {"HSE06": 0.03, "DD-PBE0": 0.03, "r²SCAN": 0.02, "PBEsol": 0.0, "PBEsol on the mesh": 0.04}, "principal_values_in_HSE06_MHz": [0.4, 0.32, 0.3], "quadrupole_coupling_eQVzz/h_MHz": {"HSE06": 3.02, "DD-PBE0": 3.03, "r²SCAN": 3.07, "PBEsol": 2.89, "PBEsol on the mesh": 3.08}, "η_in_HSE06": 0.43}, {"nucleus": "²⁷Al", "count": 1, "role": "the one with the most spin in HSE06", "place_Å": "-1.20 -0.69 1.98", "neighbours": "3 N at 1.89 to 1.90 Å and 1 S at 2.25 Å", "spin_on_each_atom": {"HSE06": 0.299, "DD-PBE0": 0.298, "r²SCAN": 0.295, "PBEsol": 0.254, "PBEsol on the mesh": 0.275}, "spin_in_its_sphere_in_HSE06": {"s": 0.032, "p": 0.07, "d": 0.024}, "isotropic_a_MHz": {"HSE06": 294, "DD-PBE0": 295, "r²SCAN": 289, "PBEsol": 246, "PBEsol on the mesh": 291}, "axial_b_MHz": {"HSE06": 30.8, "DD-PBE0": 30.7, "r²SCAN": 30.6, "PBEsol": 27.2, "PBEsol on the mesh": 28.0}, "principal_values_in_HSE06_MHz": [356, 264, 263], "axis_of_b_in_HSE06": "0.84 0.48 -0.26", "quadrupole_coupling_eQVzz/h_MHz": {"HSE06": 2.3, "DD-PBE0": 2.3, "r²SCAN": 2.21, "PBEsol": 2.52, "PBEsol on the mesh": 2.04}, "η_in_HSE06": 0.15}, {"nucleus": "¹⁴N", "count": 2, "place_Å": "-2.40 0.55 1.21", "from_the_nearest_atom_with_the_most_spin_Å": 1.89, "neighbours": "4 Al at 1.83 to 1.89 Å", "spin_on_each_atom": {"HSE06": 0.056, "DD-PBE0": 0.056, "r²SCAN": 0.056, "PBEsol": 0.049, "PBEsol on the mesh": 0.054}, "spin_in_its_sphere_in_HSE06": {"s": 0.013, "p": 0.025}, "isotropic_a_MHz": {"HSE06": 39.2, "DD-PBE0": 39.2, "r²SCAN": 40.1, "PBEsol": 36.0, "PBEsol on the mesh": 36.1}, "core's_part_of_a_in_HSE06_MHz": -1.15, "axial_b_MHz": {"HSE06": 2.01, "DD-PBE0": 2.01, "r²SCAN": 2.01, "PBEsol": 1.62, "PBEsol on the mesh": 1.84}, "principal_values_in_HSE06_MHz": [43.2, 37.3, 37.1], "axis_of_b_in_HSE06": "-0.08 0.87 -0.49", "quadrupole_coupling_eQVzz/h_MHz": {"HSE06": -0.55, "DD-PBE0": -0.55, "r²SCAN": -0.55, "PBEsol": -0.57, "PBEsol on the mesh": -0.52}, "η_in_HSE06": 0.57}, {"nucleus": "²⁷Al", "count": 1, "place_Å": "0.80 0.46 4.28", "from_the_nearest_atom_with_the_most_spin_Å": 3.27, "neighbours": "4 N at 1.88 to 1.91 Å", "spin_on_each_atom": {"HSE06": 0.01, "DD-PBE0": 0.01, "r²SCAN": 0.01, "PBEsol": 0.011, "PBEsol on the mesh": 0.011}, "spin_in_its_sphere_in_HSE06": {"s": 0.004, "p": 0.003, "d": 0.001}, "isotropic_a_MHz": {"HSE06": 36.4, "DD-PBE0": 36.5, "r²SCAN": 37.9, "PBEsol": 43.5, "PBEsol on the mesh": 38.4}, "axial_b_MHz": {"HSE06": 1.44, "DD-PBE0": 1.45, "r²SCAN": 1.45, "PBEsol": 1.16, "PBEsol on the mesh": 1.41}, "principal_values_in_HSE06_MHz": [39.3, 35.0, 34.9], "axis_of_b_in_HSE06": "0.86 0.50 0.11", "quadrupole_coupling_eQVzz/h_MHz": {"HSE06": -2.78, "DD-PBE0": -2.78, "r²SCAN": -2.67, "PBEsol": -2.4, "PBEsol on the mesh": -2.58}, "η_in_HSE06": 0.86}, {"nucleus": "¹⁴N", "count": 1, "place_Å": "-3.92 -2.26 1.15", "from_the_nearest_atom_with_the_most_spin_Å": 3.25, "neighbours": "4 Al at 1.85 to 1.91 Å", "spin_on_each_atom": {"HSE06": 0.062, "DD-PBE0": 0.062, "r²SCAN": 0.062, "PBEsol": 0.055, "PBEsol on the mesh": 0.06}, "spin_in_its_sphere_in_HSE06": {"s": 0.01, "p": 0.027}, "isotropic_a_MHz": {"HSE06": 32.0, "DD-PBE0": 32.0, "r²SCAN": 34.0, "PBEsol": 31.0, "PBEsol on the mesh": 27.6}, "core's_part_of_a_in_HSE06_MHz": -1.51, "axial_b_MHz": {"HSE06": 2.21, "DD-PBE0": 2.21, "r²SCAN": 2.31, "PBEsol": 1.84, "PBEsol on the mesh": 2.16}, "principal_values_in_HSE06_MHz": [36.4, 29.8, 29.7], "axis_of_b_in_HSE06": "0.75 0.43 0.50", "quadrupole_coupling_eQVzz/h_MHz": {"HSE06": -0.25, "DD-PBE0": -0.25, "r²SCAN": -0.23, "PBEsol": -0.12, "PBEsol on the mesh": -0.19}, "η_in_HSE06": 0.24}, {"nucleus": "²⁷Al", "count": 2, "place_Å": "-2.30 -4.94 4.28", "from_the_nearest_atom_with_the_most_spin_Å": 4.96, "neighbours": "4 N at 1.86 to 1.89 Å", "spin_on_each_atom": {"HSE06": 0.009, "DD-PBE0": 0.009, "r²SCAN": 0.01, "PBEsol": 0.01, "PBEsol on the mesh": 0.01}, "spin_in_its_sphere_in_HSE06": {"s": 0.004, "p": 0.003, "d": 0.001}, "isotropic_a_MHz": {"HSE06": 32.9, "DD-PBE0": 33.1, "r²SCAN": 34.4, "PBEsol": 37.9, "PBEsol on the mesh": 35.4}, "axial_b_MHz": {"HSE06": 1.49, "DD-PBE0": 1.5, "r²SCAN": 1.5, "PBEsol": 1.18, "PBEsol on the mesh": 1.52}, "principal_values_in_HSE06_MHz": [35.9, 31.4, 31.3], "axis_of_b_in_HSE06": "-0.04 0.99 -0.15", "quadrupole_coupling_eQVzz/h_MHz": {"HSE06": -1.84, "DD-PBE0": -1.84, "r²SCAN": -1.75, "PBEsol": -1.49, "PBEsol on the mesh": -1.75}, "η_in_HSE06": 0.45}, {"nucleus": "²⁷Al", "count": 2, "place_Å": "-3.83 -0.49 1.85", "from_the_nearest_atom_with_the_most_spin_Å": 2.64, "neighbours": "4 N at 1.89 to 1.91 Å", "spin_on_each_atom": {"HSE06": 0.113, "DD-PBE0": 0.113, "r²SCAN": 0.109, "PBEsol": 0.097, "PBEsol on the mesh": 0.107}, "spin_in_its_sphere_in_HSE06": {"s": 0.001, "p": 0.017, "d": 0.015}, "isotropic_a_MHz": {"HSE06": 5.75, "DD-PBE0": 6.43, "r²SCAN": 6.51, "PBEsol": 13.9, "PBEsol on the mesh": 14.1}, "axial_b_MHz": {"HSE06": 9.12, "DD-PBE0": 9.13, "r²SCAN": 8.96, "PBEsol": 7.89, "PBEsol on the mesh": 8.86}, "principal_values_in_HSE06_MHz": [24.0, -3.4, -3.33], "axis_of_b_in_HSE06": "0.85 -0.44 0.28", "quadrupole_coupling_eQVzz/h_MHz": {"HSE06": 1.34, "DD-PBE0": 1.34, "r²SCAN": 1.38, "PBEsol": 1.27, "PBEsol on the mesh": 1.37}, "η_in_HSE06": 0.69}], "agreement_between_methods": {"about": "Each is against HSE06. The overlap is 1 − Σ|s − s′|/Σ(|s| + |s′|) over all atoms, and is 1 where their spins are the same. The counts and the mean are over the shells above that have a principal value of 5 MHz or more in HSE06, and the mean is of the changes' sizes, in the principal value whose axis lies nearest to that of HSE06's largest. DD-PBE0 has nearly HSE06's share of exact exchange in this host, so their agreement is little test.", "DD-PBE0": {"overlap_of_the_atoms'_spins": 1.0, "shells_with_the_same_sign_of_a": "6 of 6", "same_strongest_shell": true, "mean_change_in_the_largest_principal_value_percent": 1}, "r²SCAN": {"overlap_of_the_atoms'_spins": 0.98, "shells_with_the_same_sign_of_a": "6 of 6", "same_strongest_shell": true, "mean_change_in_the_largest_principal_value_percent": 3}, "PBEsol": {"overlap_of_the_atoms'_spins": 0.89, "shells_with_the_same_sign_of_a": "6 of 6", "same_strongest_shell": true, "mean_change_in_the_largest_principal_value_percent": 14}}, "host_crystal": {"space_group": "P6_3mc", "primitive_cell_Å": ["3.1071 0.0000 0.0000", "-1.5536 2.6908 0.0000", "0.0000 0.0000 4.9789"], "supercell_matrix": [[-4, 0, 0], [1, -2, 2], [2, 5, 0]], "nearest_image_Å": 12.4}, "run_times": ["a rough start in PBEsol or PBEsol+U, an HSE06 relaxation, and the couplings in HSE06 and then in the three other methods, and in PBEsol on a mesh, in VASP (160 atoms): 3,950 s on 16 vCPUs (AMD EPYC)."]}